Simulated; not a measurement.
{"formula": "Zr2MoO6", "space_group": "P-1", "property": "dielectric response", "method": {"name": "r²SCAN+U (U = 2.7 eV on Mo) finite displacements for the vibrations and the Born charges, by forces and Berry phases, and HSE06 perturbation theory for the electronic permittivity, at 0 K, in its magnetic order", "program": "dft", "known_error": "In our tests of this method on magnetic insulators in which HSE06 gave a value, most of them with a U, the electronic permittivity was typically 5% from the measured one (12 crystals, whose mean errors reached 10%), and the static one typically 7% (15, many measured at room temperature, whose mean errors reached 21%), but no tested crystal had a moment on a 4d or 5d metal."}, "notes": ["Perturbation theory here doesn't take r²SCAN with spin, so the electronic permittivity is HSE06's, on the same structure.", "The indices and the reflectance, at normal incidence, hold well below the gap and above the vibrations, and the polarisability is by Clausius and Mossotti's relation. A single permittivity is a mean over directions, and the single index and the reflectance follow from the mean electronic permittivity. The principal indices are listed lowest first, and the birefringence is their spread.", "Tensors have x along a and y in the plane of a and b, and a Born tensor is that of the atom at its site's listed position, with a row for each direction of the field. An element's sites are numbered in the structure's order.", "The listed frequencies are harmonic, at Γ and transverse, with each degenerate set given once. Stability away from Γ wasn't calculated.", "The remaining notes are on the crystal's structure and ground state.", "The gap in r²SCAN+U may be too narrow, but a U on Mo or W can also open a gap in a crystal that is really a metal.", "r²SCAN+U can choose the wrong magnetic order, or give one to a crystal that really has none."], "caution": "Some of these results are doubtful; see the notes after them.", "values": {"static_permittivity": 22.4, "electronic_permittivity": 5.64, "ionic_permittivity": 16.7, "refractive_index": 2.38, "principal_refractive_indices": [2.205, 2.347, 2.56], "birefringence": 0.355, "reflectance_below_the_gap": 0.166, "electronic_polarisability_Å3_per_formula_unit": 14.8, "static_permittivity_tensor": [[22.8, -3.6, 3.8], [-3.6, 20.5, 1.1], [3.8, 1.1, 23.9]], "electronic_permittivity_tensor": [[6.45, -0.35, 0.2], [-0.35, 5.04, 0.2], [0.2, 0.2, 5.43]], "born_charges_e": [{"site": "Zr", "mean": 5.5, "tensor": [[5.42, -0.19, 0.3], [-0.04, 5.22, -0.24], [-0.02, -0.02, 5.86]]}, {"site": "Mo", "mean": 5.24, "tensor": [[6.3, -1.07, 0.75], [-0.89, 4.49, 1.39], [0.75, 0.86, 4.94]]}, {"site": "O1", "mean": -2.82, "tensor": [[-2.97, 0.26, 0.01], [0.14, -2.42, -1.54], [0, -1.3, -3.08]]}, {"site": "O2", "mean": -2.69, "tensor": [[-2.44, -0.01, -0.14], [-0.01, -2.87, -0.2], [-0.01, -0.19, -2.77]]}, {"site": "O3", "mean": -2.61, "tensor": [[-3.17, 0.47, -0.53], [0.35, -2.17, 1.29], [-0.35, 1.07, -2.48]]}], "infrared_active_frequencies_cm-1": [136, 191, 273, 292, 302, 330, 344, 386, 468, 504, 520, 693], "permittivity_that_each_adds": [0.53, 0.53, 2.67, 1.1, 3.23, 1.81, 2.14, 2.73, 1.11, 0.5, 0.29, 0.1], "other_optical_frequencies_cm-1": [160, 185, 232, 290, 351, 439, 452, 475, 527, 556, 596, 778], "highest_polar_longitudinal_frequency_cm-1": 781}, "structure": {"cell": {"a": 3.333, "b": 4.072, "c": 7.944, "alpha": 75.59, "beta": 78.69, "gamma": 89.79}, "sites": [["Zr", "2i", 0.3229, 0.3294, 0.3435], ["Mo", "1a", 0, 0, 0], ["O", "2i", 0.1163, 0.7931, 0.791], ["O", "2i", 0.2657, 0.7552, 0.4648], ["O", "2i", 0.4239, 0.7324, 0.1171]], "relaxed_in": "r²SCAN+U (U = 2.7 eV on Mo)", "starting_structure": "a calculated one from the Alexandria database"}, "ground_state": {"method": "r²SCAN+U", "program": "dft", "energy_above_hull_meV_per_atom": 74, "magnetic_order": "ferromagnetic", "kind_of_order_is_decided_in_this_method": false}, "notes_on_the_results": {"notes": ["Of the 16.7 that the ions add to the mean permittivity, 3.23 comes from the vibration at 302 cm⁻¹ (kinetic energy 59% O and 35% Mo), 2.73 from that at 386 cm⁻¹ (80% O and 14% Mo) and 2.67 from that at 273 cm⁻¹ (70% O and 28% Mo). The lowest vibration that adds 0.1 or more is at 136 cm⁻¹ (58% Mo, 28% Zr and 14% O), and adds 0.53. The polar vibrations' mean frequency, weighted by what each adds and taken over inverse squares, is 298 cm⁻¹.", "The lowest optical vibration's kinetic energy is 58% Mo, 28% Zr and 14% O, and the highest one's 95% O.", "Where the gap without exact exchange is narrow or closed, as it is here, HSE06's electronic permittivity can be far off.", "The structure's symmetry forbids piezoelectricity.", "For comparison, the crystal was relaxed again and calculated wholly in PBEsol, with a U of 4.38 eV on Mo. Its volume there is 1.3% smaller. Its gap on the k-mesh is then 1.48 eV. That gives a mean electronic permittivity of 6.38 and a static one of 22.5, with the lowest vibration at 135 cm⁻¹. That relaxation, and any run in PBEsol with phonons or Berry phases, count in this record's times, but not in its values.", "The remaining notes are on the crystal's structure and ground state.", "The magnetic order is undecided, since the lowest states are too close to rank with confidence.", "The gap depends on the order: in r²SCAN+U and on the same k-points, another state, with opposed spins and no net moment, has a gap that is 0.15 eV wider.", "A U works against bonds between atoms of Mo or W, and favours moments in their place. In this crystal, atoms of Mo or W have moments, and their polyhedra share edges or faces. Not all such neighbours really bond. But if these do, their moments, their couplings and the gap may be false, and a form with shorter bonds may be more stable. An oxide may also seem much more stable than it is: of 36 with such moments, the U lowered the energy above the hull in 28, and by over 100 meV per atom in 11."]}, "run_times": {"this_property": ["r²SCAN+U finite-difference Γ-point phonons with their ground state (9 atoms, 144 k-points, spin-polarised): 3.4 min on 16 vCPUs (Intel Xeon).", "r²SCAN+U single point with Berry-phase polarisation, 28 runs (9 atoms, 252 k-points, spin-polarised): 15 to 32 s each on 16 vCPUs (Intel Xeon), summing to 11 min.", "HSE06 single point (9 atoms, 48 k-points, spin-polarised): 85 s on 16 vCPUs (Intel Xeon).", "HSE06 DFPT permittivity and Born charges with their ground state (9 atoms, 48 k-points, further k-points of its own for the field's response, spin-polarised): 6.6 min on 16 vCPUs (Intel Xeon).", "PBEsol+U single point, 4 runs (9 atoms, spin-polarised): from 9 s (48 k-points, light settings) to 15 s (108 k-points) on 4 vCPUs (AMD EPYC), summing to 43 s.", "PBEsol+U search for the lowest filling of the orbitals, 2 runs (9 atoms, 32 k-points, spin-polarised, light settings): 8 to 33 s each on 4 vCPUs (AMD EPYC).", "PBEsol+U relaxation, 2 runs (9 atoms, spin-polarised): 12 s (384 k-points, 2 steps) and 14 s (108 k-points, 8 steps) on 16 vCPUs (AMD EPYC).", "PBEsol+U single point with band energies, 3 runs (9 atoms, 384 k-points, spin-polarised): from 11 s (bands at 46 k-points) to 21 s (bands at 326 k-points) on 16 vCPUs (AMD EPYC), summing to 43 s.", "PBEsol+U DFPT Γ-point phonons, permittivity and Born charges with their ground state (9 atoms, 256 k-points, further k-points of its own for the field's response, spin-polarised): 2.0 min on 16 vCPUs (Intel Xeon).", "Together these used 6.8 vCPU-hours."]}}